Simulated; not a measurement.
{"formula": "Y4TiSi2O9F6", "space_group": "Cmcm", "property": "Bader charges", "method": {"name": "r²SCAN, with Bader's analysis of the density", "program": "our DFT code", "known_error": "In our tests on over 100 crystals, our DFT code's and VASP's mean charges of an element differed by 0.01 e in the median, and by about 0.3 e at most, in perchlorates, where our DFT code's match a calculation with all the electrons."}, "notes": ["Sites are numbered by element in the order of the structure's list, and are given only where an element's atoms differ by 0.05 e or more.", "A Bader charge is not an oxidation state: in a salt it's usually smaller, and in an alloy it also counts how the atoms share the space.", "Our own script averages the atoms' charges, and gives any maximum of the density on a bond between two like atoms of a non-metal or metalloid to those atoms.", "The remaining notes are on the crystal's structure and ground state.", "In a wide-gap oxide of Ti, V, Nb, Ta, Mo or W, the gap in r²SCAN is typically 0 to 15% below the measured edge of absorption, by our tests."], "values": {"mean_charges_e": {"Y": 2.37, "Ti": 2.39, "Si": 3.31, "O": -1.51, "F": -0.81}, "charges_of_unlike_sites_e": {"O1": -1.27, "O2": -1.58, "O3": -1.58, "O4": -1.51}, "mean_basin_volumes_Å3": {"Y": 12.1, "Ti": 6.7, "Si": 2.8, "O": 14.6, "F": 14.3}}, "structure": {"cell": {"a": 14.89, "b": 10.583, "c": 7.05}, "sites": [["Y", "8g", 0.1301, 0.2071, 0.25], ["Y", "8g", 0.1462, 0.5645, 0.25], ["Ti", "4a", 0, 0, 0], ["Si", "8g", 0.157, 0.8797, 0.25], ["O", "4c", 0, 0.0631, 0.25], ["O", "8g", 0.2086, 0.0147, 0.25], ["O", "8g", 0.2189, 0.7533, 0.25], ["O", "16h", 0.0942, 0.1268, 0.5573], ["F", "4c", 0, 0.3042, 0.25], ["F", "4c", 0, 0.5898, 0.25], ["F", "16h", 0.1417, 0.3873, 0.0618]], "relaxed_in": "r²SCAN", "starting_structure": "a calculated one from the Materials Project"}, "ground_state": {"method": "r²SCAN", "program": "our DFT code", "energy_above_hull_meV_per_atom": 0, "magnetic_order": "none"}, "run_times": {"this_property": ["Our DFT code, r²SCAN single point with Bader charges (44 atoms, 72 k-points): 24 s on 16 vCPUs (AMD EPYC)."]}}